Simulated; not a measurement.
{"formula": "AgGaSiS4", "space_group": "I-4", "property": "point defect", "of": {"defect": "S vacancy"}, "method": {"name": "r²SCAN supercell at one k-point, searched from several starting structures in PBEsol, corrected for its size, and set against HSE06's band edges", "program": "VASP 6.6.1, with our DFT code for the band edges and the permittivity, and pydefect 0.10.1 for the correction", "known_error": "Seven anion vacancies' levels were 0.6 eV from measured ones on average; formation energies were 0.5 eV off for Schottky and Frenkel pairs, nearly all in halides, and a like calculation of neutral oxygen vacancies was 0.8 eV off."}, "notes": ["Charges from +2 to −2 were calculated, in a supercell of 56 atoms whose images lie 11.5 Å apart. There, at one mean-value k-point, away from Γ, VASP relaxed 14 defect structures with PBEsol, and then, with r²SCAN, the best at each charge that the defect held. A relaxation stops, often at its first step in the second functional, once it is predicted to gain under 4 meV more in the first or 8 meV in the second, and that gain is counted. One that runs out of steps may have up to 50 meV left. The size correction (after Kumagai and Oba) uses a static permittivity of 8.1 to 8.2 by axis.", "The remaining notes are on the crystal's structure and ground state.", "r²SCAN puts Cu's and Ag's filled d levels too high, so such a compound's gap is typically 0.6 to 1.1 eV too narrow, and can close."], "caution": "Some of these results are doubtful; see the notes after them.", "values": {"host_band_gap_eV": 3.56, "stable_charges": [2, 0, -1, -2], "transition_levels": [{"charges": "+2/0", "above_valence_band_eV": 0.88, "below_conduction_band_eV": 2.68}, {"charges": "0/-1", "above_valence_band_eV": 2.21, "below_conduction_band_eV": 1.35}, {"charges": "-1/-2", "above_valence_band_eV": 2.85, "below_conduction_band_eV": 0.71}], "formation_energy_with_fermi_level_at_valence_band_top_eV": {"+2": -0.17, "0": 1.58, "-1": 3.78, "-2": 6.63}, "formation_energy_with_fermi_level_in_mid_gap_eV": 1.58, "growth_for_these_energies": {"favours_the_defect": "most", "chemical_potentials_from_elements_at_0_K_eV": {"S": -0.98}, "in_equilibrium_with": ["elemental Ag", "solid AgGaS₂ from the Materials Project", "solid GaS from the Materials Project"]}, "opposite_growth": {"chemical_potentials_from_elements_at_0_K_eV": {"S": 0.0}, "in_equilibrium_with": ["elemental S"], "adds_to_formation_energy_eV": 0.98}, "unpaired_electrons": {"+2": 0, "0": 0, "-1": 1, "-2": 0}, "capture_of_a_carrier": {"charge_before": -1, "captures": "hole", "zero_phonon_line_eV": 2.21, "relaxation_energy_eV": 0.36, "mean_phonon_energy_meV": 34, "huang_rhys_factor": 10.5, "classical_barrier_to_nonradiative_capture_eV": 2.34, "emission_peak_if_radiative_eV": 1.84, "emission_width_at_300_K_eV": 0.34}}, "structure": {"cell": {"a": 5.735, "c": 9.425}, "sites": [["Ag", "2a", 0, 0, 0], ["Ga", "2b", 0, 0, 0.5], ["Si", "2c", 0, 0.5, 0.25], ["S", "8g", 0.2093, 0.253, 0.3617]], "relaxed_in": "r²SCAN", "starting_structure": "a calculated one from the Alexandria database"}, "ground_state": {"method": "r²SCAN", "program": "our DFT code", "energy_above_hull_meV_per_atom": 0, "magnetic_order": "none"}, "notes_on_the_results": {"notes": ["Aligned by the mean electrostatic potential, HSE06's valence-band top lies 0.53 eV below r²SCAN's, and its conduction-band bottom 0.21 eV above r²SCAN's, whose gap is 2.82 eV with the supercell's settings. Unless it is said below, a deep level stays put while those edges move, so its depth changes by that edge's shift.", "The level (+2/0) takes more than one electron at once (negative U), and there the charge +1 lies 0.28 eV higher with its electron self-trapped (and its self-interaction taken out).", "At a charge of +2, its nearest Si (at first 2.13 Å away) moves about 0.9 Å outwards, its nearest Ga (at first 2.29 Å away) moves about 0.9 Å outwards, and its nearest Ag (at first 2.55 Å away) moves about 0.6 Å outwards. At a charge of 0, one Ag atom nearby moves 1.6 Å towards the site, and then has 1 Si at 2.51 Å, 1 Ga at 2.62 Å and 1 S at 2.70 Å. At a charge of −1, with one unpaired electron and 60% of the atoms' spin on one Ga, one Ag and one Si, one Ag atom nearby moves 1.6 Å towards the site, and then has 1 Si at 2.49 Å, 1 Ga at 2.57 Å and 1 S at 2.70 Å. At a charge of −2, one Ag atom nearby moves 1.5 Å towards the site, and then has 1 Si at 2.46 Å, 1 Ga at 2.52 Å and 1 S at 2.78 Å.", "At a charge of −1 the defect can capture a hole from the valence-band top, which frees 2.21 eV. The atoms then move, by 3.3 amu^½ Å in mass-weighted distance, and give 0.36 eV to phonons, so the emission peaks at 1.84 eV. Of that relaxation, 0.10 eV is the correction for the cell's size, mostly for the ions' polarisation beyond it. The motion and its forces are only those within the cell. By the forces that set off that motion, the phonons' mean energy is 34 meV, and so the Huang–Rhys factor is 11. That makes the band 0.26 eV wide at half its height in the cold, and 0.34 eV at 300 K. The two states' parabolas cross 2.3 eV up, which is the classical barrier to capture without light. Any error in HSE06's gap passes into these energies. Stiff modes rule the phonons' mean energy, so the Huang–Rhys factor is a lower bound. In our tests in GaN, this method's emission peaks were 0.15 to 0.9 eV too low.", "With the Fermi level at the valence-band top, the formation energy is 0.98 eV at a charge of +1. By these runs that charge is never stable.", "With the Fermi level less than 0.09 eV above the valence-band top, or less than 0.24 eV below the conduction-band bottom, its energy is below zero, so it would form until it had pushed the Fermi level back.", "Only the nearest neighbours are listed, so longer bonds may be left out. HSE06 often makes so wide a gap too narrow, by a few tenths of an eV or, in the widest, by over 2 eV, so levels may lie further from one edge or both than is given, and one just inside the true gap may be missed. The edges' error also passes into the formation energies of charged states, and of those with a shallow or localised carrier."]}, "run_times": {"this_property": ["Our DFT code, r²SCAN single point (7 atoms, 4×4×4 k-mesh): 6 s on 4 vCPUs (AMD EPYC).", "Our DFT code, HSE06 single point with band energies (7 atoms, 4×4×4 k-mesh, bands at 3 k-points): 27 s on 16 vCPUs (AMD EPYC).", "Our DFT code, r²SCAN single point with band energies (7 atoms, 5×5×5 k-mesh, bands at 4 k-points): 7 s on 4 vCPUs (AMD EPYC).", "Our DFT code, r²SCAN DFPT Γ-point phonons, permittivity and Born charges with their ground state (7 atoms, 4×4×4 k-mesh, further k-points of its own for the field's response): 15 s on 16 vCPUs (AMD EPYC).", "pydefect, finite-size charge corrections, 24 runs: 2 to 4 s each on 4 vCPUs (AMD EPYC), summing to 55 s.", "Its runs, timed or not, include those on the perfect crystal, and any on an element, but not those behind its hull of competing phases."]}}